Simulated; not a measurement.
{"formula": "Y2MgTe4", "space_group": "Fd-3m", "property": "refractive index and optical absorption", "method": {"name": "r²SCAN with spin–orbit coupling, by independent particles, with the shift that would give HSE06's gap without the coupling, and without excitons, local fields or phonons", "program": "dft", "known_error": "In our tests it missed 15 measured gaps of compounds of Tl, Pb or Bi by 0.4 eV on average, mostly too low, and eight refractive indices were 4% too high."}, "notes": ["Each transition is smeared by 0.1 eV, which limits how well an onset is placed.", "The onsets share the error of HSE06's gap. In our tests on 150 semiconductors to which it gave 1 to 4 eV, HSE06 missed the measured gap by 0.3 eV on average, and was up to about 1 eV too narrow in ionic ones.", "The remaining notes are on the crystal's structure and ground state.", "Without spin–orbit coupling, a narrow gap in r²SCAN+rVV10 of a compound of Sb, Te, Hg or Tl can be too wide as well as too narrow.", "With spin–orbit coupling a gap in r²SCAN+rVV10 is usually too narrow, so it needn't be nearer the real one than the gap without."], "caution": "Some of these results are doubtful; see the notes after them.", "values": {"refractive_index_at_long_wavelengths": 2.64, "electronic_permittivity": 6.98, "refractive_index_at_589_nm": 3.06, "abbe_number": null, "onset_of_direct_absorption_at_1_per_μm_eV": 2.14, "onset_above_band_gap_eV": 1.12, "onset_of_direct_absorption_at_10_per_μm_eV": 2.6, "direct_absorption_at_589_nm_per_μm": 0.91, "efficiency_of_an_ideal_solar_cell_0.5_μm_thick_by_direct_absorption_percent": 10.7}, "structure": {"origin_choice": 2, "cell": {"a": 12.484}, "sites": [["Y", "16c", 0, 0, 0], ["Mg", "8b", 0.375, 0.375, 0.375], ["Te", "32e", 0.246, 0.246, 0.246]], "relaxed_in": "r²SCAN+rVV10", "starting_structure": "a calculated one, made by putting other elements into a structure from the Materials Project or the Crystallography Open Database and relaxing it with the learned potential PET-OMat"}, "ground_state": {"method": "r²SCAN+rVV10", "program": "dft", "energy_above_hull_meV_per_atom": 12, "magnetic_order": "none"}, "notes_on_the_results": {"notes": ["Every transition is moved up by 0.27 eV, which without the coupling would make the least direct gap 1.30 eV, as in HSE06. The coupling narrows r²SCAN's least direct gap by 0.28 eV, to 0.76 eV, which the shift makes 1.02 eV. It narrows r²SCAN's band gap by 0.28 eV, and the same change turns the 1.30 eV in HSE06 into 1.02 eV.", "Direct absorption that is under 1 per μm, but can still matter in a thick piece, begins at the least direct gap of 1.02 eV.", "Up to 8 eV, the mean ε₂, smoothed, has peaks of 8.3 at 3.0 eV and 9.5 at 5.2 eV.", "Light of 589 nm lies above the direct gap, so the index there is the real part of a complex one, which we haven't tested and which can change fast with the wavelength. The index rises by 0.6442 from 656 to 486 nm, for an Abbe number of 3.2, which doesn't count, since the crystal absorbs at or near those wavelengths.", "Sunlight (AM1.5G) offers 46.9 mA/cm² above the band gap of 1.02 eV, of which a film 500 nm thick on a mirror, with no reflection at its front, absorbs 16.5. With only the radiative loss of a perfect absorber with that gap, a film's efficiency would be 10.7%.", "Without the coupling, by the same functional and shift, absorption would reach 1 per μm at 2.26 eV, which is 0.96 eV above its band gap of 1.30 eV; at 589 nm the absorption would be 0.61 per μm and the index 3.02; a film's efficiency would be 11.1%."]}, "run_times": {"this_property": ["r²SCAN single point (14 atoms, 3×3×3 k-mesh): 10 s on 4 vCPUs (Intel Xeon Platinum 8488C).", "r²SCAN single point (14 atoms, 5×5×5 k-mesh): 3 s on one H100 GPU.", "r²SCAN single point with band energies, 2 runs (14 atoms, 3×3×3 k-mesh): 5 s (bands at 2 k-points) and 14 s (bands at 22 k-points) on 4 vCPUs (Intel Xeon).", "HSE06 single point with band energies (14 atoms, 3×3×3 k-mesh, bands at 1 k-point): 24 s on 16 vCPUs (AMD EPYC).", "r²SCAN+SOC single point with band energies (14 atoms, 3×3×3 k-mesh, with a search for the band edges over many further k-points): 11 s on 16 vCPUs (AMD EPYC).", "r²SCAN+SOC single point with independent-particle optics (14 atoms, 4×4×4 k-mesh, 16×16×16 k-mesh for the optics, 206 empty bands): 37 min on 32 vCPUs (AMD EPYC).", "r²SCAN single point with independent-particle optics (14 atoms, 4×4×4 k-mesh, 16×16×16 k-mesh for the optics, 103 empty bands): 3.1 min on 16 vCPUs (AMD EPYC).", "r²SCAN single point with independent-particle optics (14 atoms, 4×4×4 k-mesh, 103 empty bands): 4.3 min on 4 vCPUs (AMD EPYC).", "Together these used 21 vCPU-hours and 3 s of an H100."]}}